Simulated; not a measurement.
{"formula": "Cu(CO)(HSO4)", "space_group": "P2_1/c", "property": "Bader charges", "method": {"name": "r²SCAN+rVV10, with Bader's analysis of the density", "program": "our DFT code", "known_error": "In our tests on over 100 crystals, our DFT code's and VASP's mean charges of an element differed by 0.01 e in the median, and by about 0.3 e at most, in perchlorates, where our DFT code's match a calculation with all the electrons."}, "notes": ["Sites are numbered by element in the order of the structure's list, and are given only where an element's atoms differ by 0.05 e or more.", "A Bader charge is not an oxidation state: in a salt it's usually smaller, and in an alloy it also counts how the atoms share the space.", "Our own script averages the atoms' charges, and gives any maximum of the density on a bond between two like atoms of a non-metal or metalloid to those atoms.", "The remaining notes are on the crystal's structure and ground state.", "r²SCAN binds monovalent Cu in oxides too weakly against divalent Cu and the metal, by about 0.1 eV for each Cu atom in our test against measurement. So it makes Cu₂O unstable against CuO and Cu, though the real one is stable.", "r²SCAN+rVV10 puts Cu's and Ag's filled d levels too high, so such a compound's gap is typically 0.8 to 1.5 eV too narrow, and can close."], "values": {"mean_charges_e": {"Cu": 0.89, "H": 0.67, "C": 1.07, "S": 4.06, "O": -1.34}, "charges_of_unlike_sites_e": {"O1": -1.17, "O2": -1.4, "O3": -1.32, "O4": -1.39, "O5": -1.4}, "mean_basin_volumes_Å3": {"Cu": 14.3, "H": 1.4, "C": 11.7, "S": 3.5, "O": 16.2}}, "structure": {"cell": {"a": 8.06, "b": 4.781, "c": 11.845, "beta": 96.59}, "sites": [["Cu", "4e", 0.2489, 0.2447, 0.4588], ["H", "4e", 0.3898, 0.6425, 0.2937], ["C", "4e", 0.084, 0.0642, 0.3803], ["S", "4e", 0.3794, 0.747, 0.1184], ["O", "4e", 0.0175, 0.0722, 0.6659], ["O", "4e", 0.2482, 0.608, 0.5464], ["O", "4e", 0.3278, 0.7216, 0.7403], ["O", "4e", 0.3889, 0.0507, 0.5929], ["O", "4e", 0.4553, 0.1186, 0.88]], "relaxed_in": "r²SCAN+rVV10", "starting_structure": "a calculated one from the Open Quantum Materials Database"}, "ground_state": {"method": "r²SCAN+rVV10", "program": "our DFT code", "energy_above_hull_meV_per_atom": 146, "magnetic_order": "none"}, "run_times": {"this_property": ["Our DFT code, r²SCAN+rVV10 single point with Bader charges (36 atoms, 96 k-points): 31 s on 16 vCPUs (AMD EPYC)."]}}